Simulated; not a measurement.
{"formula": "ZnInAsTe", "space_group": "R3m", "property": "core-level shift in X-ray photoemission", "of": {"line": "Zn 2p", "reference": "zinc, in space group 194"}, "method": {"name": "r²SCAN without spin–orbit coupling, with a core electron taken out of one atom in a supercell of 64 atoms, and the valence electrons relaxed (ΔSCF). Our own script subtracts the reference crystal's result", "program": "VASP 6.6.1, with our DFT code and pydefect 0.10.1 for a charged supercell's images", "known_error": "In our tests on 31 lines of mostly covalent crystals with a gap and no oxygen or halogen, it missed the measured shifts by 0.3 eV on average, usually too high, and by about 0.9 in diamond, AlN and ZnS, while in ionic oxides most shifts were about 1 eV too high."}, "notes": ["The hole leaves the supercell charged. The screening part includes a correction of +0.16 eV for its periodic images, with the electrons' permittivity of 10.0 to 10.3 that our DFT code gives in r²SCAN.", "Counted from the valence band's top, as the known error's measurements of such crystals are too, a shift tells as much of that top as of the atom's charge. Counted from the Fermi level, as most spectra are, the line would lie higher by up to that top's real distance from the conduction band. The top is r²SCAN's, whose error differs between kinds of state, so a small shift between two crystals with unlike tops may be the functional's.", "If the valence band's top is mainly of the p states of Te, spin–orbit coupling would raise it, and the shift with it, by tenths of an eV.", "A positive shift is a higher binding energy than the reference's. The initial-state part is from the level's depth in the ground state, and the screening part is positive where the hole is screened less well than in the reference. Satellites, vibrations and surfaces are left out.", "The level's depth is from the crystal's own cell, and the screening part from two runs of the supercell with the same settings, with the hole and without. There the hole's atom is a species of its own, and the others may have softer PAW files.", "The reference was calculated at its measured structure.", "The remaining notes are on the crystal's structure and ground state.", "Without spin–orbit coupling, a narrow gap in r²SCAN+rVV10 of a compound of Sb, Te, Hg or Tl can be too wide as well as too narrow.", "With spin–orbit coupling a gap in r²SCAN+rVV10 is usually too narrow, so it needn't be nearer the real one than the gap without."], "values": {"binding_energy_from_the_valence_band_top_eV": 1021.54, "binding_energy_shift_eV": -0.26, "initial_state_part_eV": -1.04, "screening_part_eV": 0.79, "counted_from": "the valence band's top", "reference_counted_from": "the Fermi level"}, "structure": {"cell": {"a": 4.303, "c": 21.095}, "sites": [["Zn", "3a", 0, 0, 0], ["In", "3a", 0, 0, 0.4875], ["As", "3a", 0, 0, 0.1149], ["Te", "3a", 0, 0, 0.6227]], "relaxed_in": "r²SCAN+rVV10", "starting_structure": "a calculated one, made by putting other elements into a structure from the Materials Project or the Crystallography Open Database and relaxing it with the learned potential PET-OMat"}, "ground_state": {"method": "r²SCAN+rVV10", "program": "our DFT code", "energy_above_hull_meV_per_atom": 10, "magnetic_order": "none"}, "run_times": {"this_property": ["Our DFT code, r²SCAN DFPT permittivity and Born charges with their ground state (4 atoms, 256 k-points, 256-point k-mesh for the density and further k-points of its own for the field's response): 95 s on 4 vCPUs (AMD EPYC).", "pydefect, image-charge correction: 2 s on 4 vCPUs (Intel Xeon).", "Its runs, timed or not, include those on its reference."]}}